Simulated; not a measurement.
{"formula": "V5Si3", "space_group": "I4/mcm", "property": "dilute substitutional solute", "of": {"solute": "As"}, "method": {"name": "r²SCAN supercell, relaxed in a fixed cell and corrected for its strain", "program": "dft", "known_error": "In pure non-magnetic metals, plain r²SCAN missed 22 measured heats of solution by 0.13 eV on average and up to 0.5, 32 changes of volume by 0.6 Å³ and up to 3.8, with transition metals' the worst, and 18 bindings with a vacancy by 0.07 eV and up to 0.2, and all three heats at saturation were 0.3 to 0.7 eV too high; no compound was checked."}, "notes": ["One atom of As took the place of one of Si or V in a supercell of 48 atoms that repeats every 9.4 Å, and the atoms were relaxed in the fixed cell. Each of four unlike sites was calculated.", "An element's sites are numbered in the order in which the structure lists them."], "values": {"replaces": "Si", "site": ["Si", "8h", 0.1659, 0.6659, 0], "heat_of_solution_from_its_element_eV": -1.27, "chemical_potential_of_the_replaced_atom_for_that_heat_from_its_element_eV": -1.19, "heat_of_solution_at_saturation_eV": -0.15, "change_of_volume_Å3_per_solute_atom": 1.3}, "structure": {"cell": {"a": 9.351, "c": 4.697}, "sites": [["V", "4b", 0, 0.5, 0.25], ["V", "16k", 0.0745, 0.2246, 0], ["Si", "4a", 0, 0, 0.25], ["Si", "8h", 0.1659, 0.6659, 0]], "relaxed_in": "r²SCAN", "starting_structure": "a measured one from the Crystallography Open Database"}, "ground_state": {"method": "r²SCAN", "program": "dft", "energy_above_hull_meV_per_atom": 0, "magnetic_order": "none"}, "notes_on_the_results": {"notes": ["Its heat of solution on Si2 is −1.27 eV, counted from black As (space group Cmce, not its usual form), so dissolving it gives off heat. That is for the growth of the host that favours the solute most, with a chemical potential, counted from the element at 0 K, of −1.19 eV for Si, in equilibrium with solid V₃Si from the Materials Project. The heat would be −0.60 eV on Si1, 1.46 eV on V1 and 1.56 eV on V2, in the growth that favours each. So those differences needn't be site preferences. The As prefers the site of Si2 to that of V1 by 3.28 eV where the host is grown poorest in Si, and the site of Si2 to that of V1 by 1.83 eV where it is poorest in V. At saturation the heat on Si2 is −0.15 eV, with chemical potentials, counted from the elements at 0 K, of −0.96 eV for As and −1.02 eV for Si, in equilibrium with solid V₄As₃ from the Materials Project and solid V₃As from the Materials Project. With little or no cost even then, it may dissolve far beyond the dilute limit, or form a compound that isn't listed.", "With the As on Si2, relaxing moves the nearest atoms: 10 V by 0.02 Å outwards on average. The As stays on the site, and as nearest neighbours has 10 V at 2.49 to 2.72 Å. By the cell's stress and the host's bulk modulus, each atom of As would swell the crystal by 1.3 Å³, or 10% of a mean atom's volume. This state has no moments, and no run started with one on the solute.", "On Si1 the As would change the volume by +1.9 Å³, and has 2 Si at 2.40 Å and 8 V at 2.52 Å. On V1 it would change the volume by +3.5 Å³, and has 6 V at 2.35 to 2.76 Å and 4 Si at 2.42 to 2.82 Å. On V2 it would change the volume by +4.9 Å³, and has 6 Si at 2.39 to 2.88 Å and 5 V at 2.48 to 2.62 Å.", "No site between the atoms was calculated. Each cell was relaxed again after the As had been pushed 0.3 Å off its place, so that no symmetry could hold it. That lowered the cell's energy by 0.04 eV for the lone As on V1, and the results above are for that form. A lower form may still have been missed. Zero-point motion and the entropy of vibrations are left out."]}, "run_times": {"this_property": ["Choice of a supercell: 1 s on 16 vCPUs (Intel Xeon).", "r²SCAN single point (16 atoms, 648 k-points): 16 s on 4 vCPUs (AMD EPYC 9R45).", "r²SCAN single point, 12 runs: from 11 s (16 atoms, 648 k-points) to 4.1 min (48 atoms, 6×6×6 k-mesh) on 16 vCPUs, summing to 17 min.", "r²SCAN relaxation in a fixed cell, 13 runs (48 atoms, 3×3×3 k-mesh): from 26 s (4 steps) to 70 s (5 steps) on 16 vCPUs (AMD EPYC), summing to 10 min.", "Together these used 7.1 vCPU-hours.", "Its runs, timed or not, include those on the perfect crystal, but not any shared ones behind its elements' energies and its competing phases."]}}